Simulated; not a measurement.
{"formula": "Ba(AsF6)2", "space_group": "P1", "property": "point defect", "of": {"defect": "Y on Ba's site"}, "method": {"name": "r²SCAN+rVV10 supercell at one k-point, searched from several starting structures in PBEsol, corrected for its size, and set against HSE06's band edges", "program": "VASP 6.6.1, with our DFT code for the band edges and the permittivity, and pydefect 0.10.1 for the correction"}, "notes": ["Charges from +1 to −1 were calculated, in a supercell of 60 atoms whose images lie 9.8 Å apart. There, at one mean-value k-point, away from Γ, VASP relaxed eleven defect structures with PBEsol, and then, with r²SCAN+rVV10, the best at each charge that the defect held. A relaxation stops, often at its first step in the second functional, once it is predicted to gain under 4 meV more in the first or 8 meV in the second, and that gain is counted. One that runs out of steps may have up to 50 meV left. The size correction (after Kumagai and Oba) uses a static permittivity of 3.8 to 4.9 by axis.", "Only the nearest neighbours are listed, so longer bonds may be left out.", "The remaining notes are on the crystal's structure and ground state.", "The gap of a halide in r²SCAN+rVV10 is typically 25 to 35% too narrow, by our tests."], "caution": "Some of these results are doubtful; see the notes after them.", "values": {"stable_charges": null, "transition_levels": null, "formation_energy_with_fermi_level_at_valence_band_top_eV": null, "formation_energy_with_fermi_level_in_mid_gap_eV": null}, "structure": {"cell": {"a": 4.907, "b": 5.307, "c": 9.556, "alpha": 76.6, "beta": 74.54, "gamma": 62.52}, "sites": [["Ba", "1a", 0, 0, 0], ["As", "1a", 0.4859, 0.5433, 0.2646], ["As", "1a", 0.9002, 0.6747, 0.7371], ["F", "1a", 0.0508, 0.512, 0.9065], ["F", "1a", 0.1001, 0.8836, 0.7138], ["F", "1a", 0.0845, 0.7476, 0.2861], ["F", "1a", 0.2105, 0.407, 0.652], ["F", "1a", 0.4546, 0.4612, 0.0965], ["F", "1a", 0.4509, 0.2412, 0.3538], ["F", "1a", 0.5191, 0.8523, 0.1496], ["F", "1a", 0.5228, 0.6446, 0.4104], ["F", "1a", 0.5892, 0.9331, 0.8489], ["F", "1a", 0.6913, 0.4653, 0.7942], ["F", "1a", 0.7356, 0.8453, 0.5885], ["F", "1a", 0.8889, 0.3548, 0.2093]], "relaxed_in": "r²SCAN+rVV10", "starting_structure": "a guess, made by putting other elements into another crystal's structure, and relaxing or resizing it with learned potentials"}, "ground_state": {"method": "r²SCAN+rVV10", "program": "our DFT code", "energy_above_hull_meV_per_atom": 0, "magnetic_order": "none"}, "notes_on_the_results": {"notes": ["The band edges are HSE06's, by our DFT code, 8.1 eV apart. Aligned by the mean electrostatic potential, HSE06's valence-band top lies 1.18 eV below r²SCAN+rVV10's, and its conduction-band bottom 0.56 eV above r²SCAN+rVV10's, whose gap is 6.32 eV with the supercell's settings. Unless it is said below, a deep level stays put while those edges move, so its depth changes by that edge's shift.", "The defect's levels aren't settled, since at a charge of −1 the whole cell rearranged. Started from the same rearrangement, the perfect supercell gains nothing that matters in PBEsol, so the rearrangement is the defect's own, and reaches too far for this cell.", "The study goes on without counting those runs of the defect, so none of the numbers below is settled. That leaves no calculated state at a charge of −1, though one there may be stable. It may lie far lower, so any formation energy below may be far too high, and any charge beyond those that were calculated is a guess. As the Fermi level rises through the gap, the defect's charge goes from +1 to 0. (+1/0) lies 4.23 eV above the valence-band top and 3.82 eV below the conduction-band bottom: its electron traps itself on and around one As (one with 6 F neighbours). That comes from the closed shell's own orbital, counted from the band edge, which avoids the self-interaction that spreads such a carrier. This level moves with that edge, so HSE06's shift is no part of its depth. In our tests an electron that spreads this far over its neighbours came out up to 1 eV deeper than in HSE06, where that charge often wasn't stable. A missing state could only deepen the donor level.", "At a charge of +1, it has 10 F at 2.30 to 2.58 Å, where Ba had 12 F at 2.76 to 2.95 Å (of which 2 F are now 3.29 to 3.60 Å away), and lies 0.3 Å off the site, and 3 F atoms have moved 0.7 to 0.8 Å towards the defect's site. At a charge of 0 the defect has the trapped electron. 33% of its orbital is on one As, with 64% in all on six F nearby. The As's 6 bonds to F, of 1.68 to 1.85 Å, lengthen by between 0.02 and 0.52 Å. The As moves 0.21 Å relative to those neighbours.", "Formation energy, not settled: 0.94 eV with the Fermi level in mid-gap (−3.09 eV at the valence-band top and 1.14 eV at the conduction-band bottom), under the conditions of growth that favour the defect most, with chemical potentials, counted from the elements at 0 K, of −11.96 eV for Y and −10.49 eV for Ba, in equilibrium with solid AsF₅ from the Materials Project, solid YF₃ from the Materials Project and solid Ba(AsF₃)(AsF₆)₂ (structure by analogy). Where the energy is below zero, the defect would form until it had moved the Fermi level.", "At a charge of 0 the defect can capture a hole from the valence-band top, which frees 4.23 eV. Its luminescence isn't settled, since its levels aren't, so these numbers are only for information. The atoms then move, by 7.9 amu^½ Å in mass-weighted distance, and give 2.61 eV to phonons, so the emission peaks at 1.62 eV. Of that relaxation, 0.48 eV is the correction for the cell's size, mostly for the ions' polarisation beyond it. The motion and its forces are only those within the cell. By the forces that set off that motion, the phonons' mean energy is 42 meV, and so the Huang–Rhys factor is 62. That makes the band 0.78 eV wide at half its height in the cold, and 0.95 eV at 300 K. The two states' parabolas cross 0.25 eV up, which is the classical barrier to capture without light. Any error in HSE06's gap passes into these energies.", "At a charge of −1 at least one starting structure didn't settle, or rearranged the whole cell, and is left out.", "These further numbers aren't settled. A state at a charge of −1 isn't counted, since the whole cell rearranged. If it is counted, then by r²SCAN+rVV10's own states, at +1, 0 and −1, without the trapped one, (+1/−1) lies 3.16 eV below the conduction-band bottom."], "on_the_method": {"known_error": "Twenty donors' levels were 0.15 eV from measured ones on average, but the seven deeper than 0.1 eV were 0.4 off and the worst 1.4; formation energies were 0.5 eV off for Schottky and Frenkel pairs, nearly all in halides, and a like calculation of neutral oxygen vacancies was 0.8 eV off."}}, "run_times": {"this_property": ["Our DFT code, r²SCAN single point (15 atoms, 60 k-points): 22 s on 4 vCPUs (AMD EPYC).", "Our DFT code, r²SCAN single point (15 atoms, 192 k-points): 12 s on 16 vCPUs (AMD EPYC).", "Our DFT code, r²SCAN single point with band energies, 2 runs (15 atoms, 60 k-points): 9 s (bands at 52 k-points) and 17 s (bands at 176 k-points) on 16 vCPUs (AMD EPYC).", "Our DFT code, HSE06 single point with band energies (15 atoms, 24 k-points, bands at 2 k-points): 84 s on 16 vCPUs (AMD EPYC).", "Our DFT code, r²SCAN single point with band energies (15 atoms, 96 k-points, bands at 4 k-points): 11 s on 16 vCPUs (AMD EPYC).", "Our DFT code, r²SCAN DFPT Γ-point phonons, permittivity and Born charges with their ground state (15 atoms, 60 k-points, further k-points of its own for the field's response): 45 s on 16 vCPUs (AMD EPYC).", "pydefect, finite-size charge corrections, 22 runs: 2 to 3 s each on 4 vCPUs, summing to 47 s.", "Its runs, timed or not, include those on the perfect crystal, and any on an element, but not those behind its hull of competing phases."]}}